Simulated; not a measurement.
{"material": "amorphous Ge₂₇Si₂₂Sb₁₂Se₃₉", "nominal_atomic_percent": {"Ge": 27.0, "Sb": 12.0, "Se": 39.0, "Si": 22.0}, "how_its_cells_were_made": "A learned potential (a NEP) cooled 6 melts of about 100 atoms (starting temperature 1200 K) at 0.7 K/ps, under 0.3 GPa, and another, PET-MAD, annealed them. VASP, in r²SCAN+rVV10 without spin, then relaxed each glass's atoms and volume at 0 K. The melts were cooled under a load, which was chosen to bring six trial glasses near their measured densities. So fast a quench leaves more disorder than a real glass has, and the composition may really crystallise or unmix.", "cell": "Number 4 of 6. One cell's values scatter about the glass's.", "atoms_in_the_cell": {"Ge": 27, "Sb": 12, "Se": 39, "Si": 22}, "structure": {"method": "A learned potential's quench, last relaxed in r²SCAN+rVV10 by our DFT code.", "cubic_cell_side_angstrom": 13.925, "positions_angstrom": {"Ge": [[13.77, 4.98, 9.91], [12.8, 4.22, 0.12], [2.63, 7.33, 11.85], [1.9, 7.83, 8.36], [3.57, 9.65, 8.89], [3.14, 1.56, 1.53], [6.22, 9.9, 3.82], [10.18, 8.02, 7.71], [7.29, 11.82, 7.66], [7.99, 8.27, 4.3], [8.11, 5.07, 10.92], [5.71, 9.75, 7.74], [6.93, 7.77, 8.33], [5.97, 8.7, 12.13], [8.32, 7.0, 6.41], [0.74, 12.7, 11.15], [5.25, 9.9, 1.54], [0.73, 12.34, 8.75], [3.23, 1.27, 8.67], [0.77, 9.98, 5.58], [4.6, 9.58, 5.58], [7.9, 5.77, 13.4], [1.55, 7.62, 5.89], [2.68, 13.86, 12.09], [13.62, 1.99, 13.04], [1.28, 9.13, 2.37], [1.67, 11.16, 0.87]], "Sb": [[3.35, 2.35, 11.13], [3.85, 5.34, 2.92], [3.7, 7.68, 1.17], [13.07, 10.51, 7.69], [0.89, 10.38, 12.35], [5.87, 5.62, 9.52], [2.87, 11.57, 5.37], [3.63, 10.03, 11.52], [4.74, 3.56, 0.72], [9.64, 1.71, 13.81], [4.93, 12.54, 12.44], [4.94, 6.35, 12.85]], "Se": [[12.92, 5.94, 12.05], [4.64, 1.51, 5.14], [11.29, 9.64, 11.03], [13.85, 8.63, 9.36], [0.53, 5.83, 4.62], [10.6, 13.03, 8.85], [7.37, 1.98, 8.56], [10.71, 2.8, 10.38], [8.79, 1.48, 5.19], [4.49, 13.14, 8.77], [0.32, 13.09, 1.42], [13.58, 8.11, 0.76], [8.58, 0.01, 1.59], [7.94, 11.2, 10.3], [10.1, 6.13, 9.88], [11.46, 5.87, 2.83], [6.89, 3.15, 2.3], [2.45, 3.89, 6.52], [3.92, 7.27, 5.44], [2.27, 5.88, 9.82], [11.26, 4.2, 6.26], [11.53, 2.09, 2.68], [1.54, 2.56, 3.06], [1.3, 4.73, 0.54], [12.93, 1.81, 8.06], [13.37, 10.18, 3.66], [0.95, 0.44, 5.61], [7.68, 6.69, 2.52], [7.16, 12.08, 4.33], [12.05, 7.85, 6.13], [4.39, 13.6, 2.39], [9.31, 10.5, 6.79], [11.01, 12.73, 4.2], [9.82, 7.33, 13.43], [9.81, 9.47, 3.32], [0.77, 2.77, 10.96], [7.59, 1.41, 12.13], [7.07, 9.81, 13.92], [10.96, 12.72, 12.58]], "Si": [[12.19, 5.91, 5.02], [9.3, 11.25, 4.61], [7.44, 4.85, 5.74], [0.94, 0.6, 7.89], [6.39, 5.13, 3.59], [6.35, 3.86, 7.64], [3.97, 11.9, 0.84], [9.36, 3.69, 5.02], [8.42, 2.73, 10.47], [9.89, 0.62, 3.35], [11.77, 0.85, 9.79], [0.83, 6.67, 13.35], [7.71, 8.84, 10.39], [4.35, 2.71, 7.1], [1.46, 0.65, 0.1], [2.42, 2.09, 5.06], [8.73, 3.91, 0.97], [2.85, 11.71, 7.98], [10.23, 11.65, 10.67], [10.16, 4.01, 2.84], [9.7, 7.96, 11.27], [12.74, 0.07, 11.75]]}}, "density": {"method": "The volume that VASP's r²SCAN+rVV10 gave after the learned potential's quench.", "known_error": "It was about 4% under the measured density in 32 chalcogenide glasses and films.", "g_per_cm3": 4.38}, "thermal_conductivity": {"method": "Calculated by the harmonic theory of Allen and Feldman, in r²SCAN+rVV10 without spin, by our plane-wave PAW DFT code. That relaxed the cell's atoms again at its volume, to 0.003 eV/Å, and found its force constants by perturbation theory, at 300 eV and Γ. They were interpolated to 4×4×4 wavevectors, with the long-ranged forces of the Born charges. A mode's diffusivity sums its couplings to the others by the heat flux, and we gave that sum's delta function a Gaussian's standard deviation of 0.49 meV, which is four spacings of the lower half of the modes. The modes have Bose–Einstein statistics, and the structure is frozen at every temperature. Anharmonicity, the long free paths of sound waves, any electrons' heat and a film's interfaces are left out.", "known_error": "It usually reads low, and it failed its check on changes. For about 35 chalcogenide glasses and films at room temperature, it gave a median of about 0.75 of the measured value, and 0.6 to 1.15 for eight in ten. Most bulk selenides read about 0.7, as did Ge₂Sb₂Te₅, the best-measured film, while one laboratory's films and two Te-rich glasses mostly read high. It followed the changes among bulk Ge–Ga–Se glasses, but among like tellurides it did worse than assuming none. Other temperatures are unchecked, and many such glasses soften or crystallise below 600 K.", "at_300_k_w_per_m_k": 0.185, "along_x_y_and_z_at_300_k_w_per_m_k": [0.159, 0.204, 0.193], "by_temperature_w_per_m_k": {"100 K": 0.162, "150 K": 0.174, "200 K": 0.18, "250 K": 0.183, "300 K": 0.185, "400 K": 0.187, "500 K": 0.188, "600 K": 0.189}}, "dielectric_response": {"method": "Perturbation theory in r²SCAN+rVV10 by our DFT code, on one shifted k-point, with the ions' part from the harmonic modes at Γ. One soft mode can dominate that part in a cell.", "known_error": "These weren't checked against measurements, and defect levels in a quenched cell's gap can inflate them. In 99 chalcogenide cells the electronic constant was a median 6% above that of a method in VASP, and the static one 9%. In this cell, the program warned that the k-points may be too few for this response.", "electronic_dielectric_constant": 10.5, "static_dielectric_constant": 14.1, "mean_born_charges_e": {"Ge": 0.94, "Sb": 0.5, "Se": -1.7, "Si": 1.57}}, "run_times": ["r²SCAN+rVV10 relaxation, perturbation theory with a field and Allen–Feldman sums in our DFT code (100 atoms): 826 s on 16 vCPUs (AMD EPYC)."]}